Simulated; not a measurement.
{"formula": "V2Rh5Si", "space_group": "Pbam", "property": "orbital make-up of the electronic states", "method": {"name": "r²SCAN, with Löwdin's projections of the states", "program": "our DFT code", "known_error": "In our tests on 61 crystals, our DFT code and VASP agreed within 0.05 eV on a centre and 1 point on a share nine times in ten, but another choice of orbitals often changes a share by 10 to 60% of itself, and typically moves a centre by 0.1 eV, or by 0.3 for an early metal's d and 0.7 for a metal's p."}, "notes": ["Our DFT code projects the states on free atoms' orbitals, made orthogonal by Löwdin's method, and our own script averages over energy, so counts and shares are approximate.", "A shell's centre is the mean energy of the middle 80% of its filled states, over all its element's atoms, and its marks are the means around their 10% and 90% points. Its count includes its share of the bonds, so a formally empty shell has one too.", "Energies are from the Fermi level, and states are counted down to −12 eV, or −17 for V 3d and Si 3p. A shell may have gaps between its marks, so its centre is a mean and needn't be a level. Weight in a distant band can pull a mark far out, and the centre too.", "Densities of states are of both spins, and are converged to about 5%, except beside narrow peaks and in dips. Those at the Fermi level are averaged over about 0.1 eV, so beside a steep edge they take in its tail.", "The rest of the states lies in shells that aren't named, such as most elements' outer s, or in no orbital, as between the atoms. Most metals' empty p shells aren't projected on, so their neighbours' counts and shares take in part of that weight.", "The remaining notes are on the crystal's structure and ground state.", "r²SCAN can give a metal moments that are too large, or that the real one lacks, and can choose the wrong order."], "values": {"filled_shells": {"V 3d": {"electrons_per_atom": 3.7, "centre_eV": -2.58, "lower_mark_eV": -5.2, "upper_mark_eV": -0.3}, "Rh 4d": {"electrons_per_atom": 8.3, "centre_eV": -3.29, "lower_mark_eV": -5.5, "upper_mark_eV": -1.1}, "Si 3p": {"electrons_per_atom": 2.8, "centre_eV": -4.79, "lower_mark_eV": -6.6, "upper_mark_eV": -1.6}}, "states_at_the_fermi_level_per_eV_per_atom": 0.76, "mean_states_per_eV_per_atom_in_ranges_from_the_fermi_level": {"−1.5 to 0 eV": 0.78, "−0.3 to 0 eV": 0.83, "0 to 0.3 eV": 0.73, "0 to 1.5 eV": 1.09}, "shares_at_the_fermi_level_percent": {"V 3d": 48, "Rh 4d": 47, "Si 3p": 2, "the rest": 4}, "states_at_the_fermi_level_per_eV_per_atom_of_its_element": {"V 3d": 1.44, "Rh 4d": 0.57, "Si 3p": 0.093}}, "structure": {"cell": {"a": 5.307, "b": 10.334, "c": 3.89}, "sites": [["V", "4g", 0.173, 0.143, 0], ["Rh", "2b", 0, 0, 0.5], ["Rh", "4g", 0.1841, 0.3964, 0], ["Rh", "4h", 0.0759, 0.7384, 0.5], ["Si", "2d", 0, 0.5, 0.5]], "relaxed_in": "r²SCAN", "starting_structure": "a calculated one from the Alexandria database"}, "ground_state": {"method": "r²SCAN", "program": "our DFT code", "energy_above_hull_meV_per_atom": 0, "magnetic_order": "antiferromagnetic"}, "notes_on_the_results": {"notes": ["Within 1.5 eV of the Fermi level the density of states, per eV and atom and averaged over about 0.1 eV, is highest (1.67) at +1.05 eV. Within 1.5 eV of the Fermi level it is lowest (0.54) at −0.75 eV."]}, "run_times": {"this_property": ["Our DFT code, r²SCAN single point with density of states (32 atoms, 140 k-points, 819-point k-mesh for the density of states, spin-polarised): 3.2 min on 16 vCPUs (AMD EPYC)."]}}